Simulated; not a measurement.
{"formula": "Cs2RbUCl6", "space_group": "Pmmn", "property": "band gap", "method": {"name": "HSE06, without phonons or spin–orbit coupling", "program": "dft", "known_error": "We have no test on such magnets, and in our tests on four magnetic dioxides of actinides HSE06 missed the measured gap by 0.3 eV on average."}, "notes": ["Spin–orbit coupling, which is left out, splits a partly filled f shell, and may change this gap markedly.", "Coordinates of k are in the reciprocal axes of the conventional cell.", "The remaining notes are on the crystal's structure and ground state.", "The ground state's moments on uranium are the spins alone, without the orbital moments that spin–orbit coupling brings. The real moments on uranium, and their order, may be quite different, or they may vanish.", "r²SCAN+U can choose the wrong magnetic order, or give one to a crystal that really has none."], "caution": "The crystal's structure or ground state is in some doubt; see the notes after the results.", "structure": {"origin_choice": 2, "cell": {"a": 7.889, "b": 11.644, "c": 8.949}, "sites": [["Cs", "4e", 0.25, 0.0368, 0.1834], ["Rb", "2a", 0.25, 0.25, 0.6987], ["U", "2b", 0.25, 0.75, 0.7931], ["Cl", "4e", 0.25, 0.513, 0.7989], ["Cl", "4f", 0.0146, 0.25, 0.4062], ["Cl", "4f", 0.5099, 0.25, 0.9797]], "relaxed_in": "r²SCAN+U (U = 1 eV on uranium)", "starting_structure": "a calculated one from the Alexandria database"}, "values": {"band_gap_eV": 2.61, "gap_type": "direct", "valence_top_at": "Γ", "conduction_bottom_at": "Γ", "least_direct_gap_eV": 2.61, "band_gap_with_spin_orbit_eV": null, "sizes_of_the_largest_moments_within_atomic_spheres_μB": {"U": 2.71}}, "ground_state": {"method": "r²SCAN+U", "program": "dft", "energy_above_hull_meV_per_atom": 29, "band_gap_eV": 2.24, "band_gap_with_spin_orbit_eV": 1.99, "magnetic_order": "ferromagnetic", "kind_of_order_is_decided_in_this_method": false}, "notes_on_the_results": {"notes": ["Both edges belong to the majority spin.", "The valence bands are as high at the zone-boundary point k = (0, 0.5, 0.5), to within 0.01 eV.", "HSE06 with spin–orbit coupling isn't set up here for magnets. The change that the coupling makes in r²SCAN+U would leave a gap of 2.37 eV, but what it does to this partly filled shell there needn't hold in HSE06.", "The remaining notes are on the crystal's structure and ground state.", "The magnetic order is undecided, since the lowest states are too close to rank with confidence. The spins lie 7.9 Å or more apart and hardly couple, so they would be paramagnetic at all but the lowest temperatures."]}, "run_times": {"this_property": ["HSE06 single point with band energies, 2 runs (20 atoms, 12 k-points, bands at 6 k-points, spin-polarised): 6.0 to 9.2 min each on 32 vCPUs (Intel Xeon).", "PBEsol+U single point, 3 runs (20 atoms, 4 k-points, spin-polarised): 22 s to 1.8 min each on 4 vCPUs (Intel Xeon), summing to 2.7 min.", "PBEsol+U search for the lowest filling of the orbitals (20 atoms, 4 k-points, spin-polarised, light settings): 8.7 min on 4 vCPUs (Intel Xeon).", "Together these used 8.9 vCPU-hours."]}}